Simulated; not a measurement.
{"material": "amorphous SiO₂/largely crystalline HfO₂ with an oxide layer of 50% B and 50% Mg", "family": "dipole layers between amorphous silica and largely crystalline hafnia", "design": {"dopant": "Mg", "codopant": "B", "share": 50}, "added_cations_1e14_per_cm2": {"B": 3.63, "Mg": 3.63}, "method": "Learned potentials made this structure. NEP89 quenched the two films, and PET-MAD relaxed them, and then, with every mass set to 25 u, melted the middle of the stack at 5000 K, held it at 3200 K for 4.5 ps, cooled it to 1400 K in 9 ps and then to 100 K, and relaxed it. r²SCAN at 500 eV (PAW, Γ point, dipole correction) then relaxed it for up to 12 steps, towards 0.12 eV/Å. Atoms tagged 0 stayed where the potentials put them, and those tagged 2 moved as one body. The undoped stacks' and crystalline oxides' values were calculated beforehand in the DFT code, with the same PAW files. A threshold shift is the vacuum step of a blank, which is the same stack with a layer of HfO₂, less this stack's.", "check_against_measurements": "This method missed its check: for six elements, differences between mean shifts were 0.32 V off, where 0.25 was allowed and predicting no change gives 0.44. That supports a large change's direction, and not its size. The other quantities are unchecked.", "limits": "There is no silicon channel, gate metal or fixed charge, and the layer was put at the interface by hand. The potentials have no explicit long-range electrostatics. PET-MAD's energies favour large dipoles more than r²SCAN's do, so it probably exaggerates differences between layers. The slab's free faces can set its gap. The melt's height is fixed by an assumed volume for each oxide, which the added thickness mostly repeats.", "note": "This is one small glass. Its step scatters from glass to glass by 0.6 to 1.2 V, depending on the layer, so only the mean of many is a prediction. A state's shares are as the DFT code divides it among the atoms, and another division would give other shares.", "zero_of_the_shifts": "The blank only adds HfO₂ to HfO₂, which should shift nothing, yet its vacuum step lies 0.26 ± 0.05 V from that of the stack with no layer, for an unknown cause. So the zero of these shifts is unsure by about that much, and those from the blank were mostly more negative than the measured ones. This layer's mean shift is negative from the blank and positive from the stack with no layer, so the calculation doesn't show which way it moves a threshold.", "threshold_shift_of_all_cells_V": {"mean": -0.23, "standard_error": 0.079, "cells": 127, "mean_from_the_stack_with_no_layer": 0.039}, "r2SCAN": {"vacuum_step_hafnia_less_silica_eV": -0.598, "slab_gap_eV": 4.297, "highest_filled_state_shares": {"Si": 0.0, "O": 0.95, "Hf": 0.05, "B": 0.0, "Mg": 0.0}, "lowest_empty_state_shares": {"Si": 0.03, "O": 0.49, "Hf": 0.45, "B": 0.02, "Mg": 0.02}, "threshold_shift_V": -1.018, "largest_force_left_eV_per_angstrom": 0.42, "dopants": {"B": {"effective_coordination_number": 2.89, "oxygen_bond_angstrom": 1.374, "share_of_its_oxygens_on_Si": 0.36, "share_of_its_oxygens_on_Hf": 0.55}, "Mg": {"effective_coordination_number": 4.22, "oxygen_bond_angstrom": 2.009, "share_of_its_oxygens_on_Si": 0.53, "share_of_its_oxygens_on_Hf": 0.47}}, "Si_O_Si_bridges": 43, "oxygens_on_one_Si": 10, "O_O_bonds": 0}, "structure_from_the_learned_potentials": {"cell_angstrom": [10.5, 10.5, 28.0], "elements": "Si O Si O O O O O O Si O O O O Si Si O Si O Si O O O O Si O Si Si O O Si O O Si Si Si O O O Si O Si O O O Si Si Si Si O O O O O O O O O O O Si Si O O Si O O Si O O O O Hf O O O O O O O O O O O Hf Hf Hf O Hf O O O O O Hf Hf O O Hf O Hf O O O Hf O O O O Hf Hf O O Hf O O O O Hf Hf O O Hf Hf O O Hf O O Hf O O O Hf Hf O O O Hf O Hf O Hf O O O O O B O B B O Mg Mg O Mg O Mg B O O", "tags": "111010101100101011100001100001100000100110101101111001101110001000011100111121222112111212221112212122221211222122212111211211122111122112212222111111111111111111", "positions_angstrom": [[4.755, 9.67, 11.217], [7.625, 3.012, 12.735], [2.207, 8.759, 12.7], [9.895, 1.526, 6.035], [5.235, 3.782, 12.601], [2.95, 8.216, 5.313], [3.77, 8.979, 12.321], [3.954, 6.67, 8.738], [7.722, 4.434, 15.058], [7.894, 2.974, 14.333], [7.539, 0.433, 5.267], [5.524, 9.154, 5.238], [1.344, 7.707, 11.789], [8.316, 4.594, 7.679], [7.556, 9.55, 11.363], [4.426, 3.384, 8.561], [3.6, 1.762, 12.436], [7.197, 4.629, 8.889], [2.002, 2.25, 10.333], [0.412, 2.685, 6.578], [1.203, 8.597, 7.224], [1.874, 0.763, 8.202], [1.94, 2.366, 6.162], [7.378, 6.096, 9.577], [7.837, 6.496, 11.093], [10.326, 4.081, 6.013], [7.068, 9.426, 5.708], [8.041, 10.284, 8.308], [0.317, 2.795, 8.207], [5.109, 8.632, 10.032], [4.139, 2.963, 13.425], [9.375, 7.399, 7.258], [2.1, 6.208, 6.807], [9.219, 7.242, 5.641], [4.06, 9.236, 5.968], [2.875, 1.327, 7.012], [2.727, 3.686, 13.724], [3.12, 4.274, 8.232], [8.546, 5.795, 5.316], [6.7, 3.975, 11.853], [6.133, 10.184, 11.916], [1.636, 7.568, 6.034], [7.261, 7.967, 11.422], [5.764, 4.244, 8.208], [7.126, 3.712, 10.302], [3.472, 1.826, 10.787], [8.265, 1.59, 6.144], [3.991, 8.252, 8.942], [1.358, 7.553, 10.151], [4.475, 2.92, 10.126], [7.687, 10.117, 9.854], [0.289, 7.352, 5.108], [3.415, 0.221, 5.969], [9.347, 6.434, 11.526], [2.55, 8.557, 9.667], [9.588, 9.929, 7.972], [6.943, 5.563, 12.198], [3.972, 0.347, 10.422], [9.374, 2.319, 14.301], [7.849, 1.303, 7.722], [10.303, 8.498, 8.022], [2.657, 5.803, 8.282], [1.585, 6.089, 9.492], [7.112, 9.356, 7.34], [8.732, 4.411, 6.135], [4.313, 8.902, 7.519], [8.168, 8.371, 5.107], [0.918, 1.654, 9.222], [10.342, 0.941, 10.119], [10.474, 8.14, 9.586], [4.19, 2.051, 7.658], [7.878, 3.098, 5.642], [6.069, 2.131, 18.77], [3.799, 9.372, 15.185], [0.757, 6.042, 19.303], [8.442, 7.393, 14.395], [0.776, 4.297, 22.892], [4.152, 8.46, 18.766], [4.277, 4.297, 22.892], [0.777, 9.546, 22.893], [9.529, 1.888, 20.883], [7.869, 3.306, 18.914], [2.469, 5.967, 17.453], [7.777, 9.545, 22.892], [0.953, 10.187, 17.375], [4.141, 4.588, 17.582], [6.036, 7.471, 18.512], [4.278, 9.546, 22.892], [2.436, 7.445, 18.744], [6.028, 9.863, 21.073], [6.026, 1.89, 20.883], [9.528, 9.862, 21.072], [0.595, 8.538, 18.575], [4.451, 0.77, 19.293], [0.801, 4.74, 17.708], [2.526, 8.395, 22.463], [4.274, 7.105, 22.83], [4.533, 1.974, 14.713], [9.528, 3.146, 22.465], [9.63, 3.475, 17.043], [4.278, 5.73, 21.362], [7.779, 4.296, 22.893], [7.78, 7.104, 22.833], [4.279, 1.856, 22.84], [9.376, 7.351, 18.816], [2.527, 4.615, 21.074], [3.74, 4.728, 15.523], [9.936, 0.98, 17.012], [9.528, 4.61, 21.07], [6.028, 3.145, 22.466], [9.528, 8.395, 22.464], [1.386, 0.819, 15.322], [0.777, 7.104, 22.837], [4.279, 0.484, 21.367], [2.522, 7.141, 20.879], [4.283, 3.227, 19.095], [0.778, 1.855, 22.838], [2.684, 0.512, 17.53], [6.939, 6.388, 14.749], [0.243, 2.376, 15.647], [2.529, 1.893, 20.885], [1.543, 10.223, 12.732], [9.466, 2.016, 18.787], [2.527, 3.147, 22.467], [0.748, 0.68, 19.214], [7.778, 8.453, 18.59], [2.608, 2.024, 18.866], [6.029, 4.613, 21.075], [6.028, 7.139, 20.881], [7.865, 4.713, 17.471], [7.697, 5.953, 19.166], [6.009, 3.777, 17.323], [7.748, 0.855, 19.209], [7.779, 0.48, 21.365], [0.777, 5.732, 21.363], [2.458, 3.369, 17.394], [6.885, 1.973, 15.11], [7.777, 1.854, 22.835], [0.779, 0.483, 21.366], [0.678, 3.243, 19.078], [7.78, 5.73, 21.363], [9.531, 7.138, 20.881], [6.027, 8.396, 22.463], [2.528, 9.867, 21.076], [5.536, 8.751, 16.708], [8.908, 9.725, 12.242], [1.263, 4.24, 15.462], [5.39, 7.656, 14.566], [5.013, 8.551, 15.488], [9.584, 6.002, 17.326], [2.579, 4.306, 14.982], [2.599, 8.609, 15.349], [4.512, 5.968, 19.056], [2.909, 0.565, 14.161], [9.471, 7.824, 12.848], [5.443, 1.227, 16.845], [4.431, 10.126, 17.676], [6.612, 6.314, 16.777], [10.404, 0.393, 11.886], [5.643, 1.745, 15.621], [2.03, 8.119, 14.2], [2.03, 8.519, 16.554]]}, "structure_after_r2SCAN": {"cell_angstrom": [10.5, 10.5, 28.0], "elements": "Si O Si O O O O O O Si O O O O Si Si O Si O Si O O O O Si O Si Si O O Si O O Si Si Si O O O Si O Si O O O Si Si Si Si O O O O O O O O O O O Si Si O O Si O O Si O O O O Hf O O O O O O O O O O O Hf Hf Hf O Hf O O O O O Hf Hf O O Hf O Hf O O O Hf O O O O Hf Hf O O Hf O O O O Hf Hf O O Hf Hf O O Hf O O Hf O O O Hf Hf O O O Hf O Hf O Hf O O O O O B O B B O Mg Mg O Mg O Mg B O O", "tags": "111010101100101011100001100001100000100110101101111001101110001000011100111121222112111212221112212122221211222122212111211211122111122112212222111111111111111111", "positions_angstrom": [[4.843, 9.75, 11.1], [8.373, 2.934, 12.429], [2.194, 8.937, 12.606], [9.895, 1.526, 6.035], [5.856, 3.481, 12.494], [2.95, 8.216, 5.313], [3.766, 9.354, 12.277], [3.954, 6.67, 8.738], [8.586, 4.243, 14.76], [8.687, 2.802, 14.023], [7.539, 0.433, 5.267], [5.524, 9.154, 5.238], [1.406, 7.733, 11.794], [8.316, 4.594, 7.679], [7.628, 9.536, 11.356], [4.426, 3.384, 8.561], [4.011, 1.58, 12.305], [7.208, 4.626, 8.851], [2.118, 2.189, 10.331], [0.412, 2.685, 6.578], [1.203, 8.597, 7.224], [1.874, 0.763, 8.202], [1.94, 2.366, 6.162], [7.341, 6.081, 9.573], [8.012, 6.509, 10.995], [10.326, 4.081, 6.013], [7.068, 9.426, 5.708], [8.041, 10.284, 8.308], [0.317, 2.795, 8.207], [5.13, 8.563, 10.054], [4.713, 2.724, 13.282], [9.375, 7.399, 7.258], [2.1, 6.208, 6.807], [9.219, 7.242, 5.641], [4.06, 9.236, 5.968], [2.875, 1.327, 7.012], [3.336, 3.507, 13.56], [3.12, 4.274, 8.232], [8.546, 5.795, 5.316], [7.239, 3.84, 11.738], [6.198, 10.17, 11.888], [1.636, 7.568, 6.034], [7.386, 7.936, 11.424], [5.764, 4.244, 8.208], [7.381, 3.627, 10.152], [3.614, 1.79, 10.707], [8.265, 1.59, 6.144], [4.006, 8.246, 8.944], [1.372, 7.562, 10.151], [4.539, 2.983, 10.123], [7.668, 10.077, 9.834], [0.289, 7.352, 5.108], [3.415, 0.221, 5.969], [9.56, 6.511, 11.248], [2.583, 8.561, 9.685], [9.588, 9.929, 7.972], [7.382, 5.434, 12.168], [4.173, 0.382, 10.151], [10.158, 2.056, 13.888], [7.849, 1.303, 7.722], [10.303, 8.498, 8.022], [2.657, 5.803, 8.282], [1.587, 6.102, 9.483], [7.112, 9.356, 7.34], [8.732, 4.411, 6.135], [4.313, 8.902, 7.519], [8.168, 8.371, 5.107], [0.938, 1.666, 9.254], [10.345, 1.061, 10.196], [10.523, 8.21, 9.579], [4.19, 2.051, 7.658], [7.878, 3.098, 5.642], [6.92, 1.99, 18.457], [4.53, 9.077, 14.912], [1.597, 5.941, 18.984], [9.074, 7.311, 14.168], [1.638, 4.187, 22.575], [5.0, 8.304, 18.501], [5.14, 4.187, 22.575], [1.639, 9.436, 22.576], [10.391, 1.778, 20.566], [8.712, 3.193, 18.626], [3.347, 5.802, 17.214], [8.64, 9.435, 22.575], [1.77, 10.056, 17.119], [5.017, 4.449, 17.262], [6.876, 7.31, 18.235], [5.141, 9.435, 22.575], [3.253, 7.335, 18.437], [6.89, 9.753, 20.756], [6.888, 1.78, 20.566], [10.391, 9.752, 20.755], [1.399, 8.437, 18.335], [5.318, 0.644, 18.973], [1.641, 4.613, 17.408], [3.389, 8.285, 22.146], [5.136, 6.995, 22.513], [5.25, 1.711, 14.478], [10.391, 3.036, 22.148], [10.453, 3.312, 16.722], [5.14, 5.62, 21.045], [8.642, 4.186, 22.576], [8.642, 6.994, 22.516], [5.141, 1.746, 22.522], [10.215, 7.226, 18.51], [3.39, 4.504, 20.757], [4.511, 4.623, 15.2], [10.79, 0.862, 16.669], [10.391, 4.5, 20.753], [6.89, 3.035, 22.149], [10.391, 8.284, 22.147], [2.273, 0.724, 15.062], [1.64, 6.994, 22.52], [5.141, 0.373, 21.05], [3.384, 7.031, 20.562], [5.13, 3.1, 18.761], [1.641, 1.745, 22.521], [3.53, 0.316, 17.257], [7.66, 6.179, 14.457], [1.075, 2.224, 15.306], [3.392, 1.783, 20.568], [1.368, 10.268, 12.605], [10.306, 1.9, 18.467], [3.39, 3.037, 22.15], [1.581, 0.573, 18.891], [8.613, 8.31, 18.262], [3.466, 1.889, 18.536], [6.891, 4.503, 20.758], [6.891, 7.028, 20.564], [8.715, 4.572, 17.178], [8.56, 5.823, 18.861], [6.868, 3.568, 16.962], [8.61, 0.736, 18.874], [8.641, 0.37, 21.048], [1.64, 5.622, 21.046], [3.318, 3.195, 17.037], [7.634, 1.791, 14.711], [8.64, 1.744, 22.518], [1.642, 0.373, 21.049], [1.537, 3.119, 18.753], [8.642, 5.62, 21.046], [10.393, 7.028, 20.564], [6.89, 8.285, 22.146], [3.391, 9.756, 20.758], [6.345, 8.559, 16.392], [8.962, 9.812, 12.193], [1.992, 4.222, 15.258], [6.062, 7.366, 14.307], [5.747, 8.29, 15.224], [10.421, 5.862, 17.021], [3.297, 4.224, 14.763], [3.27, 8.472, 15.146], [5.435, 5.79, 18.744], [3.798, 0.239, 13.947], [9.817, 7.961, 12.546], [6.315, 1.023, 16.543], [5.286, 9.954, 17.399], [7.388, 6.106, 16.491], [10.29, 0.773, 12.084], [6.438, 1.541, 15.318], [2.393, 8.296, 14.099], [2.858, 8.305, 16.407]]}, "run_times": ["melt and quench of 2 cells with the learned potential PET-MAD, 64 runs (162 atoms): 2,674 to 4,575 s each on 4 vCPUs (AMD EPYC, Intel Xeon).", "r²SCAN relaxation, 128 runs (162 atoms): 99 to 1,332 s each on 16 vCPUs (AMD EPYC, Intel Xeon).", "HSE06 single point, 4 runs (162 atoms): 365 to 832 s each on 16 vCPUs (AMD EPYC, Intel Xeon)."]}